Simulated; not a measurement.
{"formula": "VPt", "space_group": "P4/mmm", "property": "phonon-limited electrical resistivity", "method": {"name": "An attempt at harmonic phonons and their coupling to the electrons by linear response in r²SCAN, without spin–orbit coupling, and then at the Boltzmann equation, whose result our own script scales to the converged plasma energy", "program": "dft", "known_error": "In our tests it gave 0.35 to 1.6 times the measured resistivities of 37 compounds, and typically 0.85 times."}, "notes": ["Spin–orbit coupling is left out, which may matter with Pt.", "The remaining notes are on the crystal's structure and ground state.", "A real form can lie above another if it is made at high pressure or temperature. DFT can also misrank two forms, as r²SCAN puts rutile above anatase, and hcp Co above bcc.", "r²SCAN can give a metal moments that are too large, or that the real one lacks, and can choose the wrong order."], "caution": "Some of these results are doubtful; see the notes after them.", "structure": {"cell": {"a": 2.706, "c": 3.878}, "sites": [["V", "1a", 0, 0, 0], ["Pt", "1d", 0.5, 0.5, 0.5]], "relaxed_in": "r²SCAN", "starting_structure": "a measured one from the Crystallography Open Database"}, "values": {"resistivity_300K_microohm_cm": null}, "ground_state": {"method": "r²SCAN", "program": "dft", "energy_above_hull_meV_per_atom": 41, "magnetic_order": "antiferromagnetic"}, "notes_on_the_results": {"notes": ["No value is given. The ground state has moments, which a run in PBEsol didn't keep, and this calculation is of the crystal without them.", "The run's numbers follow all the same. They may be far off.", "The DFT code relaxed the crystal again in r²SCAN, where its volume is 1.4% smaller. Linear response gave its harmonic phonons and their coupling to the electrons, on a mesh that stands for a supercell 12 Å wide. The electrons' smearing of 0.4 eV, with which the phonons were calculated, can hide a weak charge-density wave. For the sums over the Fermi surface, the phonons and their coupling were interpolated onto a much denser mesh.", "By the Boltzmann equation, phonons give a perfect crystal 13.0 μΩ cm at 300 K, as the inverse of its mean conductivity. It is 13.5 in the plane of a and b, and 12.2 along c.", "Carriers, in r²SCAN: a plasma energy of 5.71 eV, 0.58 states per eV per atom at the Fermi level, and a root mean square speed of 0.55 × 10⁶ m/s. The plasma energy is a root mean square over directions. It is 5.84 in the plane of a and b, and 5.44 along c. The density of states is averaged over much less than 0.1 eV, and a mean over that range differs from it.", "Scattering: λ = 0.36, and λ_tr = 0.40 with each collision counted by how much it turns the current. Half of λ_tr comes from phonons under 25.0 meV. The lifetime, by Drude's formula, is 11.5 fs.", "In μΩ cm, the resistivity is 1207 λ_tr over the square of the plasma energy in eV, times 0.93 for how fully 300 K excites the phonons, and times 0.94 for the rest: the current favours the states that scatter least, and the bands change within kT of the Fermi level. With only the temperature and the phonons' excitation changed, as in Ziman's formula, it rises by 0.379% per K at 300 K, and falls to 1.54 μΩ cm at 77 K, where that formula errs high. Half of the resistivity at 77 K comes from phonons under 21.8 meV.", "The mean free path, weighted by the current, is 8.94 nm. A square wire 8 nm wide along c, the best of three directions at right angles, would have 20.9 μΩ cm, if its walls scatter every electron diffusely. Wires in other directions may differ: in our two tests on cubic metals, they gave up to 7% more in NiAl, and about twice as much in ReO₃.", "By Drude's formula, the resistivity is scaled from the plasma energy on the Fermi surface's mesh to the converged one. The mean free path isn't scaled, and its change with the mesh isn't given. With an eighth of the points on the mesh for the Fermi surface, the resistivity comes out within 1%, and the wire's differs by under 1%. The full mesh's density of states is within 3% of the converged one. The phonons' own mesh wasn't refined. The phonons were calculated directly at none of the wavevectors that would double the primitive cell, so an instability there could be missed.", "The remaining notes are on the crystal's structure and ground state.", "The crystal lies 41 meV per atom above another structure of this formula, one from the Materials Project in space group Pmma."]}, "run_times": {"this_property": ["r²SCAN single point (2 atoms, 294 k-points): 3 s on 4 vCPUs (Intel Xeon).", "r²SCAN relaxation, 2 runs (2 atoms): 15 s (2,916 k-points, 6 steps) and 18 s (7,436 k-points, 4 steps) on 4 vCPUs (Intel Xeon).", "r²SCAN DFPT electron–phonon coupling with its ground state, Boltzmann resistivity and Eliashberg equations (2 atoms, 2,025 k-points, 75-point q-mesh, 38,400-point fine k- and q-mesh): 4.7 min on 16 vCPUs (Intel Xeon).", "Together these used 77 vCPU-minutes."]}}